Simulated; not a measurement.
{"formula": "Mg5SnBr12", "space_group": "C2/m", "property": "electric field gradients and quadrupole couplings", "method": {"name": "r²SCAN+rVV10", "program": "dft", "known_error": "In our tests on 74 crystals, 83 quadrupole couplings of various elements lay typically 10% from the measured ones, and within 25% four times in five, though small ones can be far off."}, "notes": ["The gradients are for atoms at rest. Vzz is the tensor's principal value of largest size. A coupling is the size of eQVzz/h, for the isotope's tabulated quadrupole moment Q (Stone, IAEA, INDC(NDS)-0833, 2021). A site's number counts its element's sites in the structure's order.", "Spin–orbit coupling is left out, which can move the gradients at and beside Sn. In our tests it moved some heavy elements' by next to nothing, and Bi's in Bi₂Se₃ by over half.", "The remaining notes are on the crystal's structure and ground state.", "The gap of a halide in r²SCAN+rVV10 is typically 25 to 35% too narrow, by our tests."], "values": {"sites": {"Mg1": {"Vzz_1e21_V_per_m2": 0.26, "asymmetry": 0.37, "isotope": "25Mg", "quadrupole_coupling_size_MHz": 1.27, "highest_NQR_line_MHz": 0.37}, "Mg2": {"Vzz_1e21_V_per_m2": 0.25, "asymmetry": 0.24, "isotope": "25Mg", "quadrupole_coupling_size_MHz": 1.21, "highest_NQR_line_MHz": 0.36}, "Mg3": {"Vzz_1e21_V_per_m2": -0.094, "asymmetry": 0.01, "isotope": "25Mg", "quadrupole_coupling_size_MHz": 0.451, "highest_NQR_line_MHz": 0.135}, "Sn": {"Vzz_1e21_V_per_m2": 1.93, "asymmetry": 0.01}, "Br1": {"Vzz_1e21_V_per_m2": -3.77, "asymmetry": 0.48, "Vzz_axis": "at 47° to its shortest bond (to Mg)", "isotope": "79Br", "quadrupole_coupling_size_MHz": 28.2, "highest_NQR_line_MHz": 14.6}, "Br2": {"Vzz_1e21_V_per_m2": -5.02, "asymmetry": 0.0, "Vzz_axis": "at 57° to its shortest bond (to Mg)", "isotope": "79Br", "quadrupole_coupling_size_MHz": 37.5, "highest_NQR_line_MHz": 18.8}, "Br3": {"Vzz_1e21_V_per_m2": -5.94, "asymmetry": 0.0, "Vzz_axis": "at 58° to its shortest bond (to Mg)", "isotope": "79Br", "quadrupole_coupling_size_MHz": 44.4, "highest_NQR_line_MHz": 22.2}, "Br4": {"Vzz_1e21_V_per_m2": -3.75, "asymmetry": 0.49, "Vzz_axis": "at 47° to its shortest bond (to Mg)", "isotope": "79Br", "quadrupole_coupling_size_MHz": 28.0, "highest_NQR_line_MHz": 14.5}}}, "structure": {"cell": {"a": 6.782, "b": 11.747, "c": 12.746, "beta": 100.22}, "sites": [["Mg", "2a", 0, 0, 0], ["Mg", "4g", 0, 0.3336, 0], ["Mg", "4h", 0, 0.1667, 0.5], ["Sn", "2d", 0, 0.5, 0.5], ["Br", "4i", 0.1761, 0, 0.6256], ["Br", "4i", 0.3732, 0, 0.1182], ["Br", "8j", 0.1281, 0.1664, 0.8836], ["Br", "8j", 0.2248, 0.3171, 0.6256]], "relaxed_in": "r²SCAN+rVV10", "starting_structure": "a calculated one from the Alexandria database"}, "ground_state": {"method": "r²SCAN+rVV10", "program": "dft", "energy_above_hull_meV_per_atom": 22, "magnetic_order": "none"}, "notes_on_the_results": {"notes": ["By Löwdin's projections, Br1's p orbital along the axis of Vzz holds 1.90 electrons, and the two across it 1.83 each on average; Br2's p orbital along the axis of Vzz holds 1.92 electrons, and the two across it 1.89 each on average; Br3's p orbital along the axis of Vzz holds 1.92 electrons, and the two across it 1.89 each on average. These counts move charge from anions to cations, so they compare only between sites with like neighbours, and to about 0.03 electron. In our tests an imbalance of under 0.2 electron followed the gradient poorly."]}, "run_times": {"this_property": ["r²SCAN+rVV10 single point with electric field gradients (18 atoms, 105 k-points): 7 s on 16 vCPUs (AMD EPYC).", "r²SCAN+rVV10 single point (18 atoms, 105 k-points): 9 s on 16 vCPUs (AMD EPYC).", "Together these used 4.3 vCPU-minutes."]}}